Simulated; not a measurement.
{"formula": "Hf5RhSb2", "space_group": "I4/mcm", "property": "Mössbauer parameters", "of": {"nucleus": "121Sb"}, "method": {"name": "r²SCAN", "program": "dft", "known_error": "In our tests its isomer shifts missed 16 measured ones by 0.5 mm/s on average, and its quadrupole couplings missed 83 measured ones of various elements, three of them Sb's, by 10% in the median."}, "notes": ["The parameters are for atoms at rest. Velocities are for the γ ray of 37.13 keV. The coupling is eQVzz, for the ground level's tabulated quadrupole moment Q of −543 mb (Stone, IAEA, INDC(NDS)-0833, 2021).", "The hyperfine field rests on the calculated magnetic order, leaves out its orbital and dipolar parts, and isn't given as a value. At Sb in Pd₂MnSb it was 15% too large (Phys. Rev. C 13, OSTI 7362589).", "The isomer shift is against InSb, from the density at the nucleus by a straight line that is fitted to the measured shifts of 16 sites. In our tests that line put InSb itself at +0.47 mm/s, and not at zero. How well it ranks similar crystals hasn't been tested.", "Spin–orbit coupling is left out, which can move the gradients at and beside Hf and Sb. In our tests it moved some heavy elements' by next to nothing, and Bi's in Bi₂Se₃ by over half.", "The gradients are those of the magnetic state, whose order, uneven filling of the orbitals or slight distortion can give a site a gradient or an asymmetry that the structure's symmetry forbids."], "caution": "The crystal's structure or ground state is in some doubt; see the notes after the results.", "values": {"sites": {"Sb": {"isomer_shift_mm_per_s": 2.32, "quadrupole_coupling_mm_per_s": -6.61, "Vzz_1e21_V_per_m2": 15.1, "asymmetry": 0.62, "Vzz_axis": "along c", "contact_hyperfine_field_T": null}}}, "structure": {"cell": {"a": 10.934, "c": 5.564}, "sites": [["Hf", "4b", 0, 0.5, 0.25], ["Hf", "16k", 0.0733, 0.2091, 0], ["Rh", "4a", 0, 0, 0.25], ["Sb", "8h", 0.164, 0.664, 0]], "relaxed_in": "r²SCAN", "starting_structure": "a calculated one, made by putting other elements into a structure from the Materials Project or the Crystallography Open Database and relaxing it with the learned potential PET-OMat"}, "ground_state": {"method": "r²SCAN", "program": "dft", "energy_above_hull_meV_per_atom": 58, "magnetic_order": "ferromagnetic", "kind_of_order_is_decided_in_this_method": false}, "notes_on_the_results": {"notes": ["At Sb the calculation gives a contact hyperfine field of −4.1 T, counted as positive along the crystal's net spin moment.", "By Löwdin's projections, Sb's valence shell holds 1.42 s and 3.68 p electrons, of which the p orbital along the axis of Vzz holds 1.18 electrons, and the two across it 1.25 each on average. These counts move charge from anions to cations, so they compare only between sites with like neighbours, and to about 0.03 electron. In our tests an imbalance of under 0.2 electron followed the gradient poorly. In a few test crystals an s electron was worth about −19 mm/s of shift, and a p electron +1.", "The remaining notes are on the crystal's structure and ground state.", "The magnetic order is undecided, since the lowest states are too close to rank with confidence. DFT often gives a metal weak moments that the real one lacks, so this one's may not be real."]}, "run_times": {"this_property": ["r²SCAN single point with electric field gradients, 2 runs (16 atoms, spin-polarised): 1.7 min (320 k-points) and 3.7 min (648 k-points) on 16 vCPUs (Intel Xeon).", "r²SCAN single point (16 atoms, 320 k-points, spin-polarised): 2.2 min on 16 vCPUs (Intel Xeon).", "Together these used 2.0 vCPU-hours."]}}